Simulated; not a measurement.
{"formula": "CaAl2", "space_group": "Fd-3m", "property": "relaxed structure and ground state", "method": {"name": "PBE0", "program": "dft", "in_general": "The crystal is relaxed with density functional theory in a plane-wave PAW code, using PBE0, a hybrid functional with a quarter of exact exchange, with spin. DFT starts from a learned potential's guess (PET-MAD or PET-OMat) where that lies near the starting structure, and from the starting structure too where the guess goes far. A few collinear magnetic orders are tried wherever a moment survives, and the relaxation keeps the starting symmetry unless such an order lowers it. All this is at 0 K, for perfectly ordered crystals, without zero-point energy, spin–orbit coupling, a Hubbard U or long-range dispersion forces. Here r²SCAN relaxes each crystal first and searches its magnetic orders. PBE0 then relaxes it again on a coarser k-mesh, and its energy is corrected to the usual mesh by the change that r²SCAN shows between the two. In HSE06, where we tested it, that leaves an error of about 2 meV per atom in an insulator, and up to 20 in a metal. Where both functionals give a crystal no moments and a gap of over 0.15 eV, and r²SCAN shows that the coarser mesh displaces its structure, that is corrected in the same way."}, "notes": ["PBE0 began from r²SCAN's result, and ran on a coarser k-mesh. Its energy is corrected to the usual mesh by the change that r²SCAN shows between the two, which in a metal leaves it uncertain by 5 to 20 meV per atom."], "structure": {"origin_choice": 2, "cell": {"a": 8.006}, "sites": [["Ca", "8a", 0.125, 0.125, 0.125], ["Al", "16d", 0.5, 0.5, 0.5]], "relaxed_in": "PBE0", "starting_structure": "a measured one from the Crystallography Open Database", "before_relaxation": {"space_group": "Fd-3m", "origin_choice": 2, "cell": {"a": 8.02}, "sites": [["Ca", "8a", 0.125, 0.125, 0.125], ["Al", "16d", 0.5, 0.5, 0.5]]}}, "values": {"volume_Å3_per_atom": 21.38, "density_g_per_cm3": 2.43, "formation_energy_eV_per_atom": -0.339, "band_gap_eV": 0.0, "magnetic_order": "none"}, "measured": ["Measured at an unlisted temperature: a = 8.020 Å (Zeitschrift für Kristallographie 100, 540, 1939; COD 1010450). Cells that old were often given in kX units, and so may be 0.2% too short. The relaxed volume is 0.5% smaller."], "notes_on_the_results": {"notes": ["Relaxed CaAl₂: space group Fd-3m, 6 atoms in the primitive cell, 21.38 Å³ per atom, 2.43 g/cm³", "Neighbours: Ca has 12 Al at 3.32 Å and 4 Ca at 3.47 Å. Al has 6 Al at 2.83 Å and 6 Ca at 3.32 Å [icosahedron].", "Formation energy: −0.339 eV per atom, from fcc Ca (space group Fm-3m) and fcc Al (space group Fm-3m).", "Magnetism: no moments. No lower state with moments came from a search in r²SCAN.", "r²SCAN had relaxed the crystal to 21.19 Å³ per atom.", "Band gap (PBE0): none, so it is a metal."]}, "run_times": {"this_calculation": ["r²SCAN single point, 10 runs (6 atoms): from 1 s (7×7×7 k-mesh, light settings) to 14 s (7×7×7 k-mesh, spin-polarised, light settings) on 4 vCPUs, summing to 48 s.", "r²SCAN single point, 3 runs (12 atoms, spin-polarised, light settings): from 6 s (256 k-points) to 10 s (216 k-points) on 16 vCPUs, summing to 23 s.", "r²SCAN relaxation (6 atoms, 7×7×7 k-mesh, 4 steps): 7 s on 4 vCPUs (AMD EPYC).", "PBE0 relaxation (6 atoms, 5×5×5 k-mesh, 4 steps): 22 s on 16 vCPUs (AMD EPYC).", "Together these used 16 vCPU-minutes."]}}